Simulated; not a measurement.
{"formula": "SrTaNbIr2", "space_group": "I-4m2", "property": "relaxed structure and formation energy", "method": {"name": "r²SCAN", "program": "dft", "known_error": "On alloys and other crystals with few anions or none in our tests, it missed measured formation enthalpies by 0.05 eV per atom and volumes by 1.5% on average. Its competing phases and elements may have used any of our builds. Put on one zero, their energies agreed within 0.13 meV per atom in nine of ten, but about one magnetic run in fifty ended in another state."}, "notes": ["A learned potential took the relaxation's first steps, and DFT finished it. No distortion of lower symmetry was looked for, except any that an order of spins or orbitals brings, so the crystal may be unstable against one.", "The values with spin–orbit coupling rest on a further run, with no atom moved. All the others leave it out.", "The hull is built from a list of measured and predicted phases of these elements, in the same method. Most of those were relaxed by a learned potential and then loosely by DFT, which in a few left the potential's cell as it was.", "In our tests the cohesive energies of 22 transition metals missed by 0.4 eV per atom on average, and a compound carries its elements' errors in proportion.", "The states at the Fermi level are averaged over about 0.1 eV.", "Our list of phases has no other structure of this formula, so none was compared."], "values": {"formation_energy_eV_per_atom": -0.516, "energy_above_hull_meV_per_atom": 0, "cohesive_energy_eV_per_atom": 6.6, "band_gap_eV": 0.0, "states_at_fermi_level_per_eV_per_atom": 0.55, "unenhanced_sommerfeld_coefficient_mJ_per_K2_per_mol_of_atoms": 1.29, "density_g_per_cm3": 11.64, "volume_Å3_per_atom": 21.29, "magnetic_order": "none", "formation_energy_with_spin_orbit_eV_per_atom": -0.521, "band_gap_with_spin_orbit_eV": 0.0, "states_at_fermi_level_with_spin_orbit_per_eV_per_atom": 0.57, "dimensions_of_bonding": 3, "is_polar": false, "nearest_neighbours_Å": {"Nb–Ir": 2.59, "Ta–Ir": 2.59, "Sr–Ir": 3.45}, "neighbours": {"Sr": "8 Ir at 3.45 Å, 4 Ta at 3.47 Å and 4 Nb at 3.47 Å", "Ta": "4 Ir at 2.59 Å, 4 Nb at 3.17 Å and 4 Sr at 3.47 Å [distorted cuboctahedron]", "Nb": "4 Ir at 2.59 Å, 4 Ta at 3.17 Å and 4 Sr at 3.47 Å [distorted cuboctahedron]", "Ir": "2 Ta at 2.59 Å, 2 Nb at 2.59 Å, 1 Ir at 2.72 Å and 4 Sr at 3.45 Å"}, "lowest_mixture_of_other_formulas": [{"formula": "Ta2NbIr3", "space_group": "Imma", "share_of_atoms": 0.45, "formation_energy_eV_per_atom": -0.643, "structure_is_from": "Alexandria"}, {"formula": "Sr6Ir", "space_group": "Pnma", "share_of_atoms": 0.233, "formation_energy_eV_per_atom": -0.158, "structure_is_from": "Alexandria"}, {"formula": "Nb3Ir", "space_group": "Pm-3n", "share_of_atoms": 0.167, "formation_energy_eV_per_atom": -0.487, "structure_is_from": "the Materials Project"}, {"formula": "TaIr2", "space_group": "I4_1/amd", "share_of_atoms": 0.15, "formation_energy_eV_per_atom": -0.723, "structure_is_from": "our own calculations"}], "energy_above_that_mixture_meV_per_atom": -1}, "structure": {"cell": {"a": 4.482, "c": 10.599}, "sites": [["Sr", "2a", 0, 0, 0], ["Ta", "2c", 0, 0.5, 0.25], ["Nb", "2d", 0, 0.5, 0.75], ["Ir", "4e", 0, 0, 0.3719]], "relaxed_in": "r²SCAN", "before_relaxation": {"source": "a calculated one from the Alexandria database", "space_group": "I-4m2", "cell": {"a": 4.505, "c": 10.662}, "sites": [["Sr", "2a", 0, 0, 0], ["Ta", "2c", 0, 0.5, 0.25], ["Nb", "2d", 0, 0.5, 0.75], ["Ir", "4e", 0, 0, 0.3721]]}}, "notes_on_the_results": {"notes": ["The formation energy is relative to fcc Sr (ferromagnetic in r²SCAN, unlike the real metal; the moments lower that metal by about 8 meV per Sr atom), bcc Ta, bcc Nb and fcc Ir.", "No lower state came from starting with parallel or opposed spins."]}, "run_times": {"relaxation_and_ground_state": ["The learned potential PET-MAD, first guess at the structure, which DFT may not use (5 atoms): 8 s on 4 vCPUs (AMD EPYC).", "r²SCAN single point, 8 runs: from 8 s (5 atoms, 288 k-points, light settings) to 27 s (10 atoms, 144 k-points, spin-polarised, light settings) on 4 vCPUs (AMD EPYC), summing to 1.9 min.", "r²SCAN single point (10 atoms, 144 k-points, spin-polarised, light settings): 14 s on 16 vCPUs (AMD EPYC).", "r²SCAN relaxation (5 atoms, 400 k-points, 5 steps): 17 s on 4 vCPUs (AMD EPYC).", "r²SCAN single point with band energies (5 atoms, 400 k-points, bands at 199 k-points): 21 s on 4 vCPUs (AMD EPYC).", "r²SCAN single point with density of states (5 atoms, 243 k-points, 1,944-point k-mesh for the density of states): 21 s on 4 vCPUs (AMD EPYC).", "r²SCAN+SOC single point with density of states (5 atoms, 243 k-points, 1,944-point k-mesh for the density of states): 18 s on 16 vCPUs (AMD EPYC).", "Together these used 21 vCPU-minutes."]}}